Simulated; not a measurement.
{"formula": "Li3TlCl6", "space_group": "R3", "property": "electric field gradients and quadrupole couplings", "method": {"name": "r²SCAN", "program": "dft", "known_error": "In our tests on 74 crystals, 83 quadrupole couplings of various elements lay typically 10% from the measured ones, and within 25% four times in five, though small ones can be far off."}, "notes": ["The gradients are for atoms at rest. Vzz is the tensor's principal value of largest size. A coupling is the size of eQVzz/h, for the isotope's tabulated quadrupole moment Q (Stone, IAEA, INDC(NDS)-0833, 2021). A site's number counts its element's sites in the structure's order.", "Spin–orbit coupling is left out, which can move the gradients at and beside Tl. In our tests it moved some heavy elements' by next to nothing, and Bi's in Bi₂Se₃ by over half.", "We haven't compared a gradient at Tl with measurement, so the known error doesn't cover it.", "The remaining notes are on the crystal's structure and ground state.", "The gap of a halide in r²SCAN is typically 25 to 35% too narrow, by our tests."], "values": {"sites": {"Li1": {"Vzz_1e21_V_per_m2": 0.0}, "Li2": {"Vzz_1e21_V_per_m2": 0.022, "asymmetry": 0.0, "isotope": "7Li", "quadrupole_coupling_size_MHz": 0.021, "highest_NQR_line_MHz": 0.011}, "Li3": {"Vzz_1e21_V_per_m2": 0.021, "asymmetry": 0.0, "isotope": "7Li", "quadrupole_coupling_size_MHz": 0.02, "highest_NQR_line_MHz": 0.01}, "Tl": {"Vzz_1e21_V_per_m2": 1.49, "asymmetry": 0.0}, "Cl1": {"Vzz_1e21_V_per_m2": 14.4, "asymmetry": 0.27, "Vzz_axis": "towards a neighbouring Tl", "isotope": "35Cl", "quadrupole_coupling_size_MHz": 28.5, "highest_NQR_line_MHz": 14.4}, "Cl2": {"Vzz_1e21_V_per_m2": 10.6, "asymmetry": 0.4, "Vzz_axis": "towards a neighbouring Tl", "isotope": "35Cl", "quadrupole_coupling_size_MHz": 21.0, "highest_NQR_line_MHz": 10.8}}}, "structure": {"cell": {"a": 6.445, "c": 17.718}, "sites": [["Li", "3a", 0, 0, 0], ["Li", "3a", 0, 0, 0.2035], ["Li", "3a", 0, 0, 0.4979], ["Tl", "3a", 0, 0, 0.6916], ["Cl", "9b", 0.0031, 0.3129, 0.097], ["Cl", "9b", 0.008, 0.6886, 0.5956]], "relaxed_in": "r²SCAN", "starting_structure": "a calculated one from the Alexandria database"}, "ground_state": {"method": "r²SCAN", "program": "dft", "energy_above_hull_meV_per_atom": 11, "magnetic_order": "none"}, "notes_on_the_results": {"notes": ["By Löwdin's projections, Cl1's p orbital along the axis of Vzz holds 1.67 electrons, and the two across it 1.93 each on average; Cl2's p orbital along the axis of Vzz holds 1.72 electrons, and the two across it 1.93 each on average. These counts move charge from anions to cations, so they compare only between sites with like neighbours, and to about 0.03 electron. In our tests such counts followed large changes of a gradient, but not always those of about 10%.", "At Li1, Vzz is under 0.005 in size, and is counted as zero."]}, "run_times": {"this_property": ["r²SCAN single point with electric field gradients (10 atoms, 6×6×6 k-mesh): 15 s on 4 vCPUs (Intel Xeon).", "r²SCAN single point (10 atoms, 6×6×6 k-mesh): 23 s on 4 vCPUs (Intel Xeon).", "Together these used 2.5 vCPU-minutes."]}}